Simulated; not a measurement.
{"material": "amorphous SiO₂/largely crystalline HfO₂ with an oxide layer of 75% Yb and 25% Be", "family": "dipole layers between amorphous silica and largely crystalline hafnia", "design": {"dopant": "Be", "codopant": "Yb", "share": 75}, "added_cations_1e14_per_cm2": {"Be": 1.81, "Yb": 5.44}, "method": "Learned potentials made this structure. NEP89 quenched the two films, and PET-MAD relaxed them, and then, with every mass set to 25 u, melted the middle of the stack at 5000 K, held it at 3200 K for 4.5 ps, cooled it to 1400 K in 9 ps and then to 100 K, and relaxed it. r²SCAN in VASP at 420 eV (PAW, Γ point, dipole correction) then relaxed it for up to 12 steps, towards 0.12 eV/Å. Atoms tagged 0 stayed where the potentials put them, and those tagged 2 moved as one body. A threshold shift is the vacuum step of a blank, which is the same stack with a layer of HfO₂, less this stack's. The learned potential is poor for open 4f shells, so it melted Lu in place of Yb, and only the DFT relaxation tells the two apart. There Yb is trivalent, with its 4f electrons held in the core, so their levels are left out of the gap. Our DFT code has no PAW file of Eu, Gd or Yb with 4f in the core, so VASP calculated these cells. The undoped ones are our DFT code's.", "check_against_measurements": "This method missed its check: for six elements, differences between mean shifts were 0.32 V off, where 0.25 was allowed and predicting no change gives 0.44. That supports a large change's direction, and not its size. The other quantities are unchecked. No measured shift was compared for Be. No measured shift was compared for Yb.", "limits": "There is no silicon channel, gate metal or fixed charge, and the layer was put at the interface by hand. The potentials have no explicit long-range electrostatics. PET-MAD's energies favour large dipoles more than r²SCAN's do, so it probably exaggerates differences between layers. The slab's free faces can set its gap. The melt's height is fixed by an assumed volume for each oxide, which the added thickness mostly repeats.", "note": "This is one small glass. Its step scatters from glass to glass by 0.6 to 1.2 V, depending on the layer, so only the mean of many is a prediction. A state's shares are of its weight inside VASP's PAW spheres, and another division would give other shares.", "zero_of_the_shifts": "The blank only adds HfO₂ to HfO₂, which should shift nothing, yet its vacuum step lies 0.26 ± 0.05 V from that of the stack with no layer, for an unknown cause. So the zero of these shifts is unsure by about that much, and those from the blank were mostly more negative than the measured ones.", "threshold_shift_of_all_cells_V": {"mean": -0.31, "standard_error": 0.082, "cells": 125, "mean_from_the_stack_with_no_layer": -0.051}, "r2SCAN": {"vacuum_step_hafnia_less_silica_eV": -1.67, "slab_gap_eV": 3.825, "highest_filled_state_shares": {"O": 0.95, "Si": 0.0, "Hf": 0.04, "Yb": 0.01, "Be": 0.0}, "lowest_empty_state_shares": {"O": 0.14, "Si": 0.0, "Hf": 0.84, "Yb": 0.02, "Be": 0.0}, "threshold_shift_V": 0.051, "largest_force_left_eV_per_angstrom": 0.199, "dopants": {"Be": {"effective_coordination_number": 3.13, "oxygen_bond_angstrom": 1.587, "share_of_its_oxygens_on_Si": 0.71, "share_of_its_oxygens_on_Hf": 0.29}, "Yb": {"effective_coordination_number": 5.03, "oxygen_bond_angstrom": 2.204, "share_of_its_oxygens_on_Si": 0.6, "share_of_its_oxygens_on_Hf": 0.4}}, "Si_O_Si_bridges": 39, "oxygens_on_one_Si": 18, "O_O_bonds": 0}, "structure_from_the_learned_potentials": {"cell_angstrom": [10.5, 10.5, 29.0], "elements": "O O O O O O Si Si O Si Si O Si Si O O O Si O O O O O Si O Si O O O O O O Si O O Si Si Si O Si O O O O Si O O O Si O O Si Si Si O Si O O O Si O Si O O O Si O O O Si O O O Hf O Hf O O Hf O O O O O Hf Hf O O O O O O Hf O Hf O O O O Hf O O O O O O Hf Hf Hf Hf O O Hf O O O Hf Hf O O O Hf O O O Hf Hf Hf O Hf O O O Hf Hf O O Hf O O O O O Hf Yb O O O O Yb O Be O O Be Yb O Yb Yb O O O Yb", "tags": "0100101101011100000011111000011001011101100101010000111000100011111111112112211222121222121121121111222111121211222221222121222221211211121121111111111111111111111", "positions_angstrom": [[6.141, 8.973, 7.465], [1.99, 6.817, 12.268], [9.391, 1.949, 9.224], [10.166, 5.298, 6.418], [0.93, 7.704, 9.986], [6.963, 2.756, 8.577], [8.304, 3.208, 9.389], [0.338, 6.166, 15.342], [1.742, 6.793, 5.646], [4.19, 8.822, 10.702], [8.683, 5.002, 7.025], [0.815, 1.816, 12.808], [7.58, 6.705, 11.726], [1.592, 1.092, 14.072], [5.403, 3.307, 6.619], [3.148, 7.397, 7.823], [1.824, 9.548, 8.148], [3.17, 6.574, 6.419], [3.683, 3.306, 8.597], [4.172, 9.455, 9.214], [9.027, 3.559, 13.636], [8.582, 9.654, 13.631], [0.193, 8.85, 12.201], [3.877, 3.199, 10.234], [4.461, 7.232, 10.461], [0.199, 6.823, 6.169], [8.494, 9.266, 6.741], [4.538, 7.1, 5.69], [6.724, 8.22, 5.169], [5.007, 2.242, 10.956], [8.795, 5.722, 12.072], [7.877, 6.436, 6.803], [0.592, 8.653, 8.735], [2.41, 2.672, 10.716], [10.077, 9.801, 9.218], [9.042, 0.417, 9.688], [1.443, 8.078, 11.489], [6.167, 6.124, 14.361], [7.638, 0.006, 8.979], [9.122, 9.245, 12.185], [4.809, 1.983, 15.262], [3.407, 5.007, 6.67], [8.854, 4.558, 8.598], [2.619, 3.709, 13.044], [5.357, 8.448, 6.108], [6.561, 6.861, 12.978], [4.016, 9.436, 6.45], [2.927, 0.405, 13.606], [8.147, 7.855, 5.959], [7.968, 3.675, 6.339], [6.979, 1.038, 6.632], [7.304, 10.127, 7.452], [3.402, 2.678, 15.858], [5.207, 5.875, 10.043], [8.959, 0.214, 11.331], [4.506, 4.257, 7.586], [0.11, 7.644, 7.571], [5.345, 5.358, 8.499], [6.192, 4.489, 14.183], [3.329, 9.028, 7.898], [9.567, 7.525, 5.191], [6.842, 2.643, 6.967], [7.783, 3.217, 10.906], [0.296, 4.044, 11.659], [5.223, 9.565, 11.651], [9.794, 4.688, 12.758], [4.328, 4.698, 10.778], [4.772, 7.828, 17.921], [6.744, 6.058, 10.51], [1.557, 3.088, 12.032], [2.695, 9.096, 11.298], [1.986, 2.141, 15.305], [10.344, 3.618, 23.829], [6.511, 3.842, 18.508], [6.755, 9.873, 15.88], [10.342, 10.309, 22.303], [5.092, 9.19, 22.016], [3.282, 5.455, 20.247], [5.43, 0.966, 19.606], [5.091, 6.468, 21.817], [5.093, 3.939, 22.007], [6.84, 3.619, 23.826], [4.86, 0.138, 17.891], [8.592, 9.194, 22.011], [6.403, 1.131, 16.428], [6.842, 5.057, 22.297], [10.344, 6.425, 23.769], [10.34, 1.175, 23.78], [7.001, 7.74, 20.0], [1.591, 9.189, 22.012], [10.145, 7.781, 19.855], [10.268, 10.493, 20.115], [1.591, 7.716, 23.4], [3.828, 4.23, 15.529], [1.573, 6.823, 19.648], [8.593, 3.944, 22.014], [1.538, 3.015, 19.513], [2.087, 7.771, 17.9], [8.493, 4.511, 18.281], [3.388, 9.222, 18.442], [5.1, 1.218, 21.819], [8.592, 6.471, 21.814], [3.339, 8.865, 23.831], [6.748, 5.212, 20.097], [3.296, 0.228, 20.043], [0.323, 0.368, 14.829], [5.193, 6.845, 19.718], [1.592, 2.47, 23.405], [8.648, 9.206, 19.404], [5.091, 7.718, 23.403], [9.103, 9.948, 17.54], [7.352, 6.348, 15.458], [10.344, 5.055, 22.297], [3.342, 6.422, 23.772], [1.596, 6.466, 21.814], [10.34, 8.866, 23.828], [3.342, 10.303, 22.302], [0.06, 0.509, 16.8], [6.841, 6.425, 23.772], [6.842, 8.867, 23.829], [8.593, 1.223, 21.82], [3.291, 3.889, 18.963], [1.594, 3.936, 22.01], [10.238, 4.928, 16.332], [3.343, 3.616, 23.828], [3.343, 5.055, 22.298], [8.591, 7.721, 23.399], [5.094, 2.471, 23.402], [3.344, 1.174, 23.772], [0.091, 4.109, 18.211], [1.588, 1.216, 21.822], [6.979, 10.333, 20.15], [4.671, 6.6, 14.782], [6.842, 10.309, 22.304], [8.535, 6.284, 19.589], [4.968, 2.946, 19.607], [4.868, 5.215, 18.226], [8.592, 2.471, 23.406], [3.31, 2.577, 17.448], [10.414, 5.248, 19.952], [6.846, 1.176, 23.78], [10.374, 2.157, 17.815], [6.332, 3.642, 16.541], [1.389, 1.049, 19.684], [4.762, 0.776, 12.631], [6.867, 1.825, 18.354], [1.671, 0.006, 17.903], [1.953, 6.293, 15.395], [6.687, 1.67, 12.805], [3.6, 6.358, 16.731], [10.085, 7.534, 15.538], [5.364, 3.74, 15.265], [3.381, 8.008, 20.081], [0.176, 5.496, 13.856], [6.554, 2.513, 11.502], [8.193, 8.297, 16.009], [1.875, 5.212, 18.099], [8.186, 4.156, 15.522], [8.645, 1.356, 13.496], [8.387, 7.533, 18.04], [8.135, 1.865, 15.574], [8.234, 8.143, 11.385], [2.953, 5.663, 13.604]]}, "structure_after_r2SCAN": {"cell_angstrom": [10.5, 10.5, 29.0], "elements": "O O O O O O Si Si O Si Si O Si Si O O O Si O O O O O Si O Si O O O O O O Si O O Si Si Si O Si O O O O Si O O O Si O O Si Si Si O Si O O O Si O Si O O O Si O O O Si O O O Hf O Hf O O Hf O O O O O Hf Hf O O O O O O Hf O Hf O O O O Hf O O O O O O Hf Hf Hf Hf O O Hf O O O Hf Hf O O O Hf O O O Hf Hf Hf O Hf O O O Hf Hf O O Hf O O O O O Hf Yb O O O O Yb O Be O O Be Yb O Yb Yb O O O Yb", "tags": "0100101101011100000011111000011001011101100101010000111000100011111111112112211222121222121121121111222111121211222221222121222221211211121121111111111111111111111", "positions_angstrom": [[6.141, 8.973, 7.465], [1.951, 6.812, 12.295], [9.391, 1.949, 9.224], [10.166, 5.298, 6.418], [0.948, 7.717, 9.994], [6.963, 2.756, 8.577], [8.305, 3.21, 9.387], [0.371, 6.332, 15.293], [1.742, 6.793, 5.646], [4.182, 8.854, 10.712], [8.683, 5.002, 7.025], [0.847, 1.913, 12.798], [7.578, 6.802, 11.636], [1.615, 1.208, 14.077], [5.403, 3.307, 6.619], [3.148, 7.397, 7.823], [1.824, 9.548, 8.148], [3.17, 6.574, 6.419], [3.683, 3.306, 8.597], [4.172, 9.455, 9.214], [9.014, 3.625, 13.574], [8.629, 9.695, 13.655], [0.214, 8.881, 12.219], [3.896, 3.227, 10.237], [4.408, 7.248, 10.496], [0.199, 6.823, 6.169], [8.494, 9.266, 6.741], [4.538, 7.1, 5.69], [6.724, 8.22, 5.169], [5.015, 2.272, 10.984], [8.739, 5.741, 11.914], [7.877, 6.436, 6.803], [0.592, 8.653, 8.735], [2.42, 2.758, 10.737], [10.077, 9.801, 9.218], [9.045, 0.419, 9.687], [1.446, 8.086, 11.503], [6.239, 6.318, 14.315], [7.638, 0.006, 8.979], [9.156, 9.299, 12.19], [4.847, 2.159, 15.238], [3.407, 5.007, 6.67], [8.854, 4.558, 8.598], [2.613, 3.833, 13.061], [5.357, 8.448, 6.108], [6.565, 6.998, 12.889], [4.016, 9.436, 6.45], [2.939, 0.461, 13.658], [8.147, 7.855, 5.959], [7.968, 3.675, 6.339], [6.979, 1.038, 6.632], [7.304, 10.127, 7.452], [3.437, 2.868, 15.81], [5.191, 5.925, 10.019], [8.99, 0.262, 11.343], [4.506, 4.257, 7.586], [0.11, 7.644, 7.571], [5.345, 5.358, 8.499], [6.215, 4.687, 14.119], [3.329, 9.028, 7.898], [9.567, 7.525, 5.191], [6.842, 2.643, 6.967], [7.777, 3.235, 10.901], [0.32, 4.172, 11.673], [5.216, 9.607, 11.657], [9.741, 4.794, 12.707], [4.354, 4.73, 10.782], [4.77, 8.08, 17.853], [6.73, 6.195, 10.417], [1.566, 3.2, 12.039], [2.698, 9.11, 11.332], [2.022, 2.294, 15.275], [10.354, 3.921, 23.721], [6.548, 4.093, 18.427], [6.791, 10.099, 15.791], [10.352, 10.611, 22.196], [5.103, 9.493, 21.909], [3.319, 5.749, 20.145], [5.432, 1.243, 19.524], [5.102, 6.771, 21.709], [5.103, 4.241, 21.899], [6.851, 3.922, 23.719], [4.897, 0.385, 17.812], [8.602, 9.496, 21.903], [6.443, 1.328, 16.396], [6.852, 5.36, 22.19], [10.355, 6.727, 23.661], [10.35, 1.478, 23.673], [7.027, 8.008, 19.91], [1.602, 9.491, 21.904], [10.158, 8.036, 19.754], [10.275, 10.75, 20.04], [1.602, 8.019, 23.293], [3.884, 4.412, 15.457], [1.597, 7.093, 19.55], [8.603, 4.246, 21.907], [1.617, 3.301, 19.485], [2.123, 8.007, 17.802], [8.537, 4.725, 18.242], [3.386, 9.494, 18.356], [5.11, 1.52, 21.712], [8.602, 6.774, 21.707], [3.35, 9.167, 23.723], [6.758, 5.493, 19.999], [3.3, 0.514, 19.935], [0.327, 0.521, 14.832], [5.214, 7.105, 19.611], [1.602, 2.772, 23.298], [8.646, 9.454, 19.354], [5.102, 8.02, 23.296], [9.072, 10.182, 17.494], [7.473, 6.554, 15.349], [10.355, 5.358, 22.19], [3.353, 6.725, 23.665], [1.607, 6.768, 21.707], [10.351, 9.169, 23.72], [3.352, 10.606, 22.195], [-0.001, 0.766, 16.773], [6.852, 6.728, 23.664], [6.853, 9.17, 23.722], [8.604, 1.526, 21.712], [3.336, 4.158, 18.885], [1.604, 4.239, 21.903], [10.302, 5.09, 16.314], [3.354, 3.919, 23.72], [3.354, 5.357, 22.19], [8.602, 8.024, 23.292], [5.104, 2.774, 23.294], [3.355, 1.477, 23.664], [0.145, 4.342, 18.201], [1.599, 1.519, 21.715], [6.979, 10.611, 20.066], [4.764, 6.819, 14.787], [6.853, 10.612, 22.197], [8.558, 6.542, 19.486], [5.001, 3.221, 19.523], [4.902, 5.465, 18.119], [8.603, 2.773, 23.298], [3.324, 2.82, 17.403], [10.45, 5.524, 19.882], [6.857, 1.479, 23.672], [10.454, 2.356, 17.904], [6.413, 3.847, 16.465], [1.376, 1.335, 19.568], [4.789, 0.812, 12.68], [6.88, 2.081, 18.301], [1.636, 0.226, 17.832], [1.996, 6.344, 15.235], [6.709, 1.72, 12.836], [3.593, 6.602, 16.658], [10.23, 7.743, 15.61], [5.424, 3.938, 15.22], [3.374, 8.304, 19.988], [-0.126, 5.724, 13.869], [6.564, 2.545, 11.521], [8.308, 8.525, 15.891], [1.91, 5.462, 18.026], [8.287, 4.344, 15.457], [8.667, 1.446, 13.495], [8.392, 7.752, 17.946], [8.263, 2.026, 15.605], [8.274, 8.228, 11.35], [3.17, 5.763, 13.514]]}, "run_times": ["melt and quench of 2 cells with the learned potential PET-MAD, 64 runs (163 atoms): 3,358 to 9,322 s each on 4 vCPUs (AMD EPYC).", "r²SCAN relaxation in VASP, 128 runs (163 atoms): 1,114 to 22,033 s each on 16 vCPUs (AMD EPYC, Intel Xeon).", "HSE06 single point in VASP, 4 runs (163 atoms): 1,211 to 2,397 s each on 16 vCPUs (AMD EPYC, Intel Xeon)."]}